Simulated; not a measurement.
{"formula": "Cu3NiF6", "space_group": "C2/m", "property": "relaxed structure and formation energy", "method": {"name": "r²SCAN+U (U = 3 eV on Cu and 2.4 eV on Ni)", "program": "dft", "known_error": "On oxides, oxysalts and halides of mono- and divalent Cu in our tests, each left out of the fit of its elements' energies, it missed measured formation enthalpies by 0.02 eV per atom on average. Its competing phases and elements may have used one too. Put on one zero, their energies agreed within 0.13 meV per atom in nine of ten, but about one magnetic run in fifty ended in another state."}, "notes": ["A learned potential took the relaxation's first steps, and DFT finished it. No distortion of lower symmetry was looked for, except any that an order of spins or orbitals brings, so the crystal may be unstable against one.", "The hull is built from a list of measured and predicted phases of these elements, in the same method. Most of those were relaxed by a learned potential and then loosely by DFT, which in a few left the potential's cell as it was.", "The energies of the metals with a U, and of O₂, F₂ and Cl₂, each have a shift that is fitted to measured formation enthalpies.", "In our tests on fluorides of Cr and Co, the method favoured the metal's higher valence by about 0.2 eV per metal atom, which bears on the energy above the hull.", "A label such as Cu1 counts that element's sites, in the structure's order.", "The formation energy is relative to Cu's fitted energy, Ni's fitted energy and F₂'s fitted energy.", "Its gap is called direct or indirect in the zone of the magnetic cell, which is twice as large as the crystal's primitive cell and folds its bands.", "In our tests on five chlorides and bromides, the gap in r²SCAN with a U was up to 1.5 eV too narrow. We have tested no fluoride, whose gap may be several eV too narrow.", "r²SCAN+U can choose the wrong magnetic order, or give one to a crystal that really has none.", "Where Cu is beyond divalent, the gap and the moments can be false: r²SCAN with a U gave both to LaCuO₃, whose films are paramagnetic metals (Wang et al., arXiv:2504.07369, 2025)."], "caution": "Some of these results are doubtful; see the notes after them.", "values": {"formation_energy_eV_per_atom": -1.665, "energy_above_hull_meV_per_atom": 154, "band_gap_eV": 0.84, "gap_is_direct": false, "least_direct_gap_eV": 0.92, "density_g_per_cm3": 4.49, "volume_Å3_per_atom": 13.44, "magnetic_order": "antiferromagnetic", "kind_of_order_is_decided_in_this_method": true, "net_moment_μB_per_formula_unit": 0.0, "dimensions_of_bonding": 3, "is_polar": false, "nearest_neighbours_Å": {"Cu–F": 1.84, "Ni–F": 1.96}, "neighbours": {"Cu1": "6 F (2 at 1.84 and 4 at 2.15 Å, the nearest two 180° apart) [CuF₆ octahedron, uneven bonds, angles 79 to 101°]", "Cu2": "2 F at 1.87 Å (180° apart) and 2 Cu at 2.54 Å", "Ni": "6 F (2 at 1.96 and 4 at 2.02 Å) [NiF₆ octahedron, angles 85 to 95°]", "F1": "1 Cu at 1.84 Å and 1 Ni at 1.96 Å (Cu–F–Ni 176°)", "F2": "2 Cu at 1.87 and 2.15 Å and 1 Ni at 2.02 Å"}, "shortest_distances_of_other_pairs_Å": {"Cu–Ni": 3.09}, "lowest_mixture_of_other_formulas": [{"formula": "CuNiF4", "space_group": "P2_1/c", "share_of_atoms": 0.6, "formation_energy_eV_per_atom": -2.092, "structure_is_by_analogy": true}, {"formula": "CuF2", "space_group": "P2_1/c", "share_of_atoms": 0.3, "formation_energy_eV_per_atom": -1.878, "structure_is_from": "the Materials Project"}, {"formula": "Cu", "share_of_atoms": 0.1}], "energy_above_that_mixture_meV_per_atom": 154}, "structure": {"cell": {"a": 5.077, "b": 11.275, "c": 4.779, "beta": 100.74}, "sites": [["Cu", "2a", 0, 0, 0], ["Cu", "4f", 0.25, 0.25, 0.5], ["Ni", "2d", 0, 0.5, 0.5], ["F", "4i", 0.2325, 0, 0.7469], ["F", "8j", 0.2309, 0.3782, 0.7426]], "relaxed_in": "r²SCAN+U (U = 3 eV on Cu and 2.4 eV on Ni)", "before_relaxation": {"source": "a calculated one from the Alexandria database", "space_group": "P-1", "cell": {"a": 4.662, "b": 5.644, "c": 6.042, "alpha": 112.49, "beta": 100.24, "gamma": 91.34}, "sites": [["Cu", "1a", 0, 0, 0], ["Cu", "1c", 0, 0.5, 0], ["Cu", "1f", 0.5, 0, 0.5], ["Ni", "1g", 0, 0.5, 0.5], ["F", "2i", 0.1832, 0.1608, 0.3336], ["F", "2i", 0.2452, 0.683, 0.3571], ["F", "2i", 0.2603, 0.6016, 0.8299]]}}, "notes_on_the_results": {"notes": ["The crystal's relaxation moved far from the starting structure.", "The crystal's relaxation began in space group P-1 with 10 atoms in the primitive cell, and ended within 0.03 Å of the higher symmetry of space group C2/m.", "Another structure of this formula, one from the Materials Project in space group P-1, lies 32 meV per atom above the crystal.", "The lowest calculated mixture of competing phases rests on the fitted energy of Cu, with which that metal's compounds are usually off by 0.1 eV for each of its atoms, and seldom by over 0.3. Alloys and other metal-rich compounds of Cu are left out in r²SCAN+U, and one of them might lower the mixture.", "Occupations of the d shells' natural orbitals, out of 1 for each spin, with U = 3 eV on Cu and 2.4 eV on Ni: Cu2, 1.00 × 4, 0.90 in both spins; Cu1, majority 1.00, 0.99 × 3, 0.98 and minority 1.00 × 2, 0.99 × 2, 0.21; Ni, majority 1.00 × 4, 0.99 and minority 1.00 × 3, 0.11, 0.10.", "The electrons with a U may settle in several states, and this is the lowest that a search found in this cell."]}, "run_times": {"relaxation_and_ground_state": ["The learned potential PET-OMat, first guess at the structure, which DFT may not use (10 atoms): 12 s on 4 vCPUs (AMD EPYC).", "r²SCAN+U single point, 5 runs: from 15 s (10 atoms, 150 k-points, light settings) to 25 s (10 atoms, 80 k-points, spin-polarised) on 4 vCPUs (AMD EPYC), summing to 99 s.", "r²SCAN+U single point, 23 runs (spin-polarised): from 9 s (10 atoms, 150 k-points, light settings) to 36 s (20 atoms, 108 k-points, light settings) on 16 vCPUs (AMD EPYC), summing to 8.2 min.", "r²SCAN+U search for the lowest filling of the orbitals, 2 runs (spin-polarised, light settings): 36 s (20 atoms, 12 k-points) and 1.9 min (10 atoms, 24 k-points) on 4 vCPUs (AMD EPYC).", "r²SCAN+U relaxation, 7 runs (spin-polarised): from 18 s (10 atoms, 150 k-points, 2 steps) to 2.9 min (10 atoms, 288 k-points, 25 steps) on 16 vCPUs (AMD EPYC), summing to 6.5 min.", "r²SCAN+U single point with band energies, 2 runs (20 atoms, 144 k-points, spin-polarised): 39 s (bands at 29 k-points) and 74 s (bands at 295 k-points) on 16 vCPUs (AMD EPYC).", "Together these used 4.7 vCPU-hours."]}}